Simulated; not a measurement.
{"formula": "SrGe2P2", "space_group": "P4_2mc", "property": "point defect", "of": {"defect": "Si on P's site"}, "method": {"name": "HSE06 supercell at one k-point, with the atoms held where r²SCAN left them after a search in PBEsol, and corrected for its size", "program": "VASP 6.6.1, with our DFT code for the band gap and the permittivities, and pydefect 0.10.1 for the correction"}, "notes": ["Charges from +1 to −3 were calculated, in a supercell of 60 atoms whose images lie 10.7 Å apart. There, at one mean-value k-point, away from Γ, VASP relaxed 15 defect structures with PBEsol, and then, with r²SCAN, the best at each charge that the defect held. A relaxation stops, often at its first step in the second functional, once it is predicted to gain under 4 meV more in the first or 8 meV in the second, and that gain is counted. One that runs out of steps may have up to 50 meV left. The size correction (after Kumagai and Oba) uses a static permittivity of 17 to 21 by axis.", "Only the nearest neighbours are listed, so longer bonds may be left out."], "values": {"host_band_gap_eV": 1.12, "stable_charges": [0, -1], "transition_levels": [{"charges": "0/-1", "above_valence_band_eV": 0.35, "below_conduction_band_eV": 0.78}]}, "structure": {"cell": {"a": 7.532, "c": 8.321}, "sites": [["Sr", "2a", 0, 0, 0], ["Sr", "2c", 0, 0.5, 0.0297], ["Ge", "4e", 0.1655, 0.5, 0.6195], ["Ge", "4e", 0.3301, 0.5, 0.3674], ["P", "8f", 0.2302, 0.2433, 0.7603]], "relaxed_in": "r²SCAN", "starting_structure": "a guess, made by putting other elements into another crystal's structure, and relaxing or resizing it with learned potentials"}, "ground_state": {"method": "r²SCAN", "program": "our DFT code", "energy_above_hull_meV_per_atom": 21, "magnetic_order": "none"}, "notes_on_the_results": {"notes": ["VASP then ran HSE06 on three of the defect's structures and on the perfect cell, with the atoms held. Those are the states that were stable in r²SCAN or might become so, and the hybrid hasn't tested any other charge. The valence-band top is the perfect cell's highest level, moved by r²SCAN's step from its k-point to the true top, and the gap of 1.1 eV is HSE06's by our DFT code.", "As the Fermi level rises through the gap, the defect's charge goes from 0 to −1. (0/−1) lies 0.35 eV above the valence-band top and 0.78 eV below the conduction-band bottom. No positive state was found to be stable in the gap (though the crossing (+1/0) lies only 0.26 eV inside the valence band).", "Counting from the valence-band top, the study from r²SCAN's energies, in the same gap, has (0/−1) at 0.35 eV.", "At a charge of −1, it has 2 Ge at 2.35 Å, where P had 2 Ge at 2.31 Å. At a charge of 0, with one unpaired electron and 46% of the atoms' spin on one Si, it has 2 Ge at 2.38 Å, where P had 2 Ge at 2.31 Å.", "The remaining notes are on the crystal's structure and ground state.", "At its size, the gap in r²SCAN is typically 20 to 40% too narrow, by our tests, and can be under half the real one."], "on_the_method": {"known_error": "Only two deep acceptors' levels were checked, which were 0.06 and 0.13 eV deeper than measured."}}, "run_times": {"this_property": ["Our DFT code, r²SCAN single point (20 atoms, 3×3×3 k-mesh): 15 s on 4 vCPUs (AMD EPYC).", "Our DFT code, HSE06 single point with band energies (20 atoms, 32 k-points, bands at 2 k-points): 2.7 min on 16 vCPUs (AMD EPYC).", "Our DFT code, r²SCAN single point with band energies (20 atoms, 54 k-points, bands at 4 k-points): 21 s on 4 vCPUs (AMD EPYC).", "Our DFT code, r²SCAN DFPT Γ-point phonons, permittivity and Born charges with their ground state (20 atoms, 48 k-points, 6×6×6 k-mesh for the density and further k-points of its own for the field's response): 3.0 min on 16 vCPUs (Intel Xeon).", "pydefect, finite-size charge corrections, 16 runs: 2 to 3 s each on 4 vCPUs (AMD EPYC), summing to 45 s.", "Its runs, timed or not, include those on the perfect crystal, and the semilocal search for the defect's structures."]}}